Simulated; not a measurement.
{"formula": "CuVF6", "space_group": "P-1", "property": "refractive index and optical absorption", "method": {"name": "r²SCAN by independent particles, moved to HSE06's gap, without excitons, local fields, phonons or spin–orbit coupling", "program": "dft", "known_error": "We have no test on magnets, and in our tests on 54 other crystals with direct gaps over 1.2 eV, it missed the refractive index measured below the gap by 3% on average."}, "notes": ["HSE06 can hold up moments and open a false gap in a compound that is really a metal, as many with one d electron or a mixed valence are.", "The onsets share the error of HSE06's gap. In our tests on 44 magnetic insulators of 3d metals, HSE06 missed the measured gap, mostly an edge of absorption, by 0.7 eV on average, and was usually too wide.", "Coordinates of k are in the reciprocal axes of the conventional cell.", "The remaining notes are on the crystal's structure and ground state.", "r²SCAN can choose the wrong magnetic order, or give one to a crystal that really has none."], "caution": "Some of these results are doubtful; see the notes after them.", "values": {"refractive_index_at_long_wavelengths": 1.75, "electronic_permittivity": 3.05, "refractive_index_at_589_nm": 1.81, "refractive_index_at_589_nm_by_polarisation": {"at 51° from a": 1.74, "at 53° from b": 1.82, "at 39° from c": 1.88}, "birefringence_at_long_wavelengths": 0.101, "birefringence_at_589_nm": 0.137, "abbe_number": 12, "onset_of_direct_absorption_at_1_per_μm_eV": 3.41, "onset_above_band_gap_eV": 0.0, "onset_of_direct_absorption_at_10_per_μm_eV": 3.52, "direct_absorption_at_589_nm_per_μm": 0, "efficiency_of_an_ideal_solar_cell_0.5_μm_thick_by_direct_absorption_percent": 1.6}, "structure": {"cell": {"a": 4.877, "b": 4.982, "c": 5.212, "alpha": 116.43, "beta": 89.97, "gamma": 117.69}, "sites": [["Cu", "1a", 0, 0, 0], ["V", "1f", 0.5, 0, 0.5], ["F", "2i", 0.1286, 0.8819, 0.2614], ["F", "2i", 0.2612, 0.8753, 0.7536], ["F", "2i", 0.4114, 0.5625, 0.2769]], "relaxed_in": "r²SCAN", "starting_structure": "a calculated one, made by putting other elements into a structure from the Materials Project or the Crystallography Open Database and relaxing it with the learned potential PET-OMat"}, "ground_state": {"method": "r²SCAN", "program": "dft", "energy_above_hull_meV_per_atom": 0, "magnetic_order": "ferrimagnetic"}, "notes_on_the_results": {"notes": ["Every transition is moved up by 2.81 eV, which makes the least direct gap 3.41 eV, as in HSE06. That is also its band gap.", "The transition across r²SCAN's least direct gap, at a point near k = (−0.51, 0.21, 0.5), is weak: its Kane energy 2|p|²/m is 0.02 eV, as a mean over polarisations. No transition at that point up to 3.0 eV higher has a mean Kane energy of 1 eV.", "The polarisations' onsets lie close together: their spread, from where one reaches 1 per μm to where all do, is 0.03 eV.", "Up to 10 eV, the mean ε₂, smoothed, has 5 peaks, of which the lowest in energy and the most prominent are 3.3 at 3.9 eV, 0.92 at 5.4 eV, 0.96 at 6.0 eV and 3.5 at 8.4 eV.", "The shift exceeds the gap that it corrects, so the strength of the absorption near the edge is uncertain. Where that absorption is strong, the index is uncertain too, even at long wavelengths. In a magnet one shift for all transitions is crude, and those within an ion's own shell, which colour many such crystals, are missing.", "The remaining notes are on the crystal's structure and ground state.", "Without a U, the gap in r²SCAN of a compound with moments on an open d shell can be several times too narrow."]}, "run_times": {"this_property": ["HSE06 single point with band energies (8 atoms, 80 k-points, bands at 7 k-points, spin-polarised): 27 s on 16 vCPUs (AMD EPYC).", "r²SCAN single point with independent-particle optics, 2 runs (8 atoms, 384 k-points, spin-polarised): 39 s (1 k-point for the optics, 16 empty bands) and 2.5 min (28 empty bands) on 16 vCPUs (AMD EPYC).", "Together these used 57 vCPU-minutes."]}}